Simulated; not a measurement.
{"formula": "ScMoO4", "space_group": "Pbcn", "property": "surface energy and band edges", "of": {"face": "(0 1 1)", "termination": "O, with O at 0.20 Å and 2 O at 0.53 Å beneath it as cut"}, "method": {"name": "r²SCAN+U (U = 2.7 eV on Mo) on a slab", "program": "dft", "known_error": "Magnets with a gap are untested, and on ten faces of other crystals ionisation energies were on average 0.8 eV too low in r²SCAN and 0.4 eV off in HSE06, and up to 1.7 and 1.1 too low. No slab in those tests had a U."}, "notes": ["Those differ slightly, which adds to the error of any difference between the runs, and can by itself fail a check.", "The slab was started in the crystal's magnetic order, and no other was tried at the face.", "The band edges are the crystal's own, and leave out the face's states in the gap.", "The moments are sizes, for each element's outermost atoms, however deep those lie. Each is within a sphere whose radius is about 0.4 of its atom's shortest bond, so a change in that bond at the face changes the value by that alone.", "The cut breaks 7.2 Mo–O (1.92 to 2.13 Å) and 7.2 Sc–O (2.11 Å) bonds per nm², for the two new faces together.", "The slab is bare and stoichiometric. A learned potential (PET-OMat) chose its cut and starting positions, from which r²SCAN+U relaxed it, with its middle held. A reconstruction may have been missed.", "The remaining notes are on the crystal's structure and ground state.", "The gap in r²SCAN+U may be too narrow, but a U on Mo or W can also open a gap in a crystal that is really a metal.", "r²SCAN+U can choose the wrong magnetic order, or give one to a crystal that really has none.", "A U can give moments to a compound with one d electron that really has none, as it does the metal SrVO₃, and VO₂, whose ions really pair."], "caution": "Some of these results are doubtful; see the notes after them.", "structure": {"cell": {"a": 4.747, "b": 5.75, "c": 10.144}, "sites": [["Sc", "4a", 0, 0, 0], ["Mo", "4c", 0, 0.3385, 0.25], ["O", "8d", 0.2041, 0.281, 0.0925], ["O", "8d", 0.2389, 0.0553, 0.3263]], "relaxed_in": "r²SCAN+U (U = 2.7 eV on Mo)", "starting_structure": "a calculated one from the Alexandria database", "slab": {"atoms": 96, "thickness_A": 20.0, "surface_cell": {"a": 4.75, "b": 11.66, "gamma": 90.0}}}, "values": {"surface_energy_J_per_m2": 1.12, "ionisation_energy_eV": 5.81, "electron_affinity_eV": 4.7, "gap_at_face_eV": 0.66, "filled_surface_states_above_valence_top_eV": 0.45, "tensile_surface_stress_averaged_over_directions_N_per_m": -0.6, "outer_atoms_move_out_from_slab_middle_A": {"O": -0.01}, "moment_within_spheres_of_topmost_atoms_μB": {"Mo": 0.43}, "their_moment_within_spheres_in_the_crystal_μB": {"Mo": 0.55}}, "ground_state": {"method": "r²SCAN+U", "program": "dft", "energy_above_hull_meV_per_atom": 37, "magnetic_order": "antiferromagnetic"}, "notes_on_the_results": {"notes": ["A calculation of the band edges in HSE06 failed, since the slab's spins changed in one of its runs.", "In the slab's middle, the orbitals that have a U started from the crystal's own filling. Near its faces they went on from a thinner slab's, which had started from that too. The free atoms were slightly shaken. Some or all of the outer Mo ions ended in another filling than the crystal's. The outer ions' other fillings weren't searched, and one may lie lower."]}, "run_times": {"this_property": ["The learned potential PET-OMat, first guess at the structure, which DFT may not use (24 atoms): 10 s on 4 vCPUs (AMD EPYC).", "The learned potential PET-OMat, screening and relaxations of candidate slabs, 4 runs: from 2.0 min (at most 96 atoms, 1 face) to 11 min (at most 96 atoms, 12 faces) on 16 vCPUs (AMD EPYC), summing to 20 min.", "r²SCAN+U relaxation in a fixed cell, 11 runs (spin-polarised): from 33 s (24 atoms, 42 k-points, 6 steps) to 7.4 min (120 atoms, 9 k-points, cell with vacuum, 8 steps) on 16 vCPUs, summing to 30 min.", "r²SCAN+U single point, 3 runs (24 atoms, spin-polarised): from 30 s to 42 s (both of those: 50 k-points) on 4 vCPUs (AMD EPYC), summing to 1.9 min.", "r²SCAN+U single point, 12 runs (spin-polarised): from 22 s (24 atoms, 108 k-points) to 3.9 min (120 atoms, 12 k-points, cell with vacuum) on 16 vCPUs, summing to 17 min.", "r²SCAN+U single point with band energies, 3 runs (spin-polarised, cell with vacuum): from 3.1 min (72 atoms, 18 k-points, bands at 22 k-points) to 6.6 min (120 atoms, 12 k-points, bands at 17 k-points) on 16 vCPUs (AMD EPYC), summing to 16 min.", "r²SCAN+U single point with band energies (24 atoms, 30 k-points, bands at 1 k-point, spin-polarised): 22 s on 4 vCPUs (AMD EPYC).", "HSE06 single point with band energies (24 atoms, 30 k-points, bands at 1 k-point, spin-polarised): 81 s on 16 vCPUs (AMD EPYC).", "PBEsol+U single point, 2 runs (24 atoms, 12 k-points, spin-polarised): 8 to 15 s each on 4 vCPUs.", "PBEsol+U search for the lowest filling of the orbitals (24 atoms, 12 k-points, spin-polarised, light settings): 40 s on 4 vCPUs (AMD EPYC 9R45).", "HSE06 single point with band energies (24 atoms, 30 k-points, bands at 1 k-point, spin-polarised): 3.0 min on 16 vCPUs (AMD EPYC).", "HSE06 single point, 2 runs (72 atoms, spin-polarised, cell with vacuum): 1.7 h (8 k-points) and 2.2 h (6 k-points) on 32 vCPUs (AMD EPYC).", "HSE06 single point (48 atoms, 8 k-points, spin-polarised, cell with vacuum): 87 min on 16 vCPUs (AMD EPYC).", "Together these used 172 vCPU-hours.", "These runs were for 3 cuts of its faces together."]}}